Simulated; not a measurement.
{"material": "amorphous Mg₅₆Cu₂₃P₂₁", "nominal_atomic_percent": {"Cu": 23.0, "Mg": 56.0, "P": 21.0}, "how_its_cells_were_made": "The learned potential PET-MAD-S 1.6 cooled 6 melts of about 100 atoms (starting temperature 1300 to 1500 K) at 14 to 17 K/ps, with its pressure corrected to DFT's, to 45% of their starting temperature, and then to 300 K in a few ps. VASP, in r²SCAN at one k-point, without spin, then relaxed each glass's atoms and volume at 0 K. So fast a quench leaves more disorder than a real glass has, and the composition may really crystallise or unmix.", "caution": "Some of these results are doubtful; see the notes after them.", "cell": "Number 2 of 6. One cell's values scatter about the glass's.", "atoms_in_the_cell": {"Cu": 23, "Mg": 56, "P": 21}, "structure": {"method": "A learned potential's quench, relaxed in r²SCAN by VASP.", "cubic_cell_side_angstrom": 12.301, "positions_angstrom": {"Cu": [[6.41, 10.38, 0.34], [7.82, 2.69, 1.62], [8.99, 1.32, 0.09], [3.64, 6.51, 0.99], [9.34, 2.93, 3.54], [5.55, 8.36, 5.52], [6.08, 5.98, 5.44], [7.23, 7.28, 3.2], [6.41, 8.08, 0.99], [10.51, 8.76, 0.85], [4.08, 4.48, 2.67], [5.68, 10.75, 5.65], [11.36, 10.4, 2.45], [7.61, 11.99, 11.35], [5.52, 2.55, 2.24], [5.98, 5.73, 1.37], [7.23, 1.89, 3.98], [3.78, 6.96, 6.2], [10.07, 12.0, 10.83], [6.4, 1.89, 12.03], [9.66, 11.21, 0.7], [7.59, 9.17, 4.61], [5.15, 0.51, 3.82]], "Mg": [[9.78, 0.45, 2.78], [5.08, 3.42, 4.79], [0.51, 8.73, 4.22], [11.96, 10.21, 11.67], [8.38, 9.62, 2.19], [7.97, 9.88, 7.03], [3.21, 9.72, 4.76], [0.65, 7.82, 1.43], [10.13, 10.14, 4.82], [4.03, 9.22, 0.01], [11.46, 7.23, 11.21], [10.25, 3.49, 1.14], [4.72, 4.92, 7.51], [7.35, 4.68, 3.3], [9.67, 1.31, 5.71], [8.47, 0.08, 8.79], [2.17, 6.94, 9.51], [2.68, 0.94, 5.95], [1.72, 10.72, 2.02], [2.13, 10.05, 9.79], [10.32, 9.87, 9.1], [6.25, 10.04, 9.99], [8.57, 9.28, 11.53], [11.73, 0.52, 0.65], [12.07, 0.16, 8.84], [5.5, 6.77, 11.22], [2.92, 2.14, 2.59], [7.6, 11.69, 4.36], [0.29, 12.02, 4.31], [1.96, 3.26, 7.77], [6.28, 2.74, 9.17], [6.13, 7.4, 8.03], [7.49, 4.29, 11.78], [5.5, 9.89, 2.89], [8.44, 7.07, 5.71], [4.59, 6.84, 3.5], [4.57, 12.22, 12.22], [0.22, 4.26, 11.36], [8.69, 6.65, 0.89], [10.24, 7.67, 3.2], [1.65, 4.94, 1.83], [0.03, 6.96, 6.99], [9.94, 2.48, 10.25], [1.98, 4.77, 4.88], [11.9, 2.55, 3.4], [1.93, 1.56, 11.23], [0.4, 9.98, 6.94], [8.84, 5.93, 9.14], [10.54, 4.93, 4.52], [6.48, 1.23, 6.4], [6.96, 0.22, 1.68], [8.01, 4.08, 6.07], [11.15, 3.39, 7.46], [4.13, 0.55, 8.74], [4.09, 9.78, 7.51], [4.42, 3.93, 0.18]], "P": [[0.23, 2.57, 9.5], [3.09, 8.58, 2.35], [1.67, 6.25, 11.89], [4.38, 2.5, 7.12], [6.38, 5.21, 9.47], [4.19, 8.5, 9.71], [2.13, 11.61, 7.85], [4.4, 2.01, 10.79], [8.61, 2.43, 7.91], [8.23, 8.46, 9.12], [0.14, 8.53, 9.16], [0.17, 6.23, 3.55], [6.12, 11.5, 7.88], [10.17, 5.65, 6.96], [2.93, 12.15, 3.73], [10.0, 5.04, 11.33], [2.06, 11.37, 11.93], [2.22, 5.71, 7.31], [0.75, 2.65, 1.08], [10.39, 11.43, 7.05], [0.53, 2.39, 5.69]]}}, "density": {"method": "The volume that VASP's r²SCAN gave after the learned potential's quench.", "known_error": "Against 31 measured amorphous metals it was 3% high on average, and its root-mean-square error in a change was 9%.", "g_per_cm3": 3.1}, "resistivity": {"method": "Calculated by the Kubo–Greenwood formula, in r²SCAN without spin, by our plane-wave PAW DFT code, at 500 eV on a shifted 3×3×3 mesh. The formula's delta function is broadened to a half-width of 0.1 eV at 1/e of its height. The conductivity is averaged over the axes. The structure is VASP's relaxed one, with no thermal motion, so the temperature enters only by the Fermi function. Spin–orbit coupling, localisation beyond the cell, and a real sample's impurities, voids and surfaces are left out.", "known_error": "It narrowly missed our bar on 93 measured amorphous metals with under 40% of Mn, Fe and Co. It was about 10% low on average, and the root-mean-square error of the logarithm was 26% (32% among films), against 53% for one constant. By a split made afterwards, the 71 that are based on transition metals give 21% against 28%, with 83% of clearly different pairs in the right order, where our bar is 85%. All ten that measure over 300 µΩ cm came out at 0.4 to 0.7 of that. Only one of the 93 held nitrogen, and none was a boride or phosphide of an early transition metal.", "cautions": ["Some of these results are doubtful; see the notes after them."], "at_300_k_microohm_cm": 407.0, "at_other_broadenings_microohm_cm": {"0.05 eV": 597.0, "0.2 eV": 369.0, "0.4 eV": 377.0}, "notes_on_the_results": {"cautions": ["Halving or doubling the broadening changes it by over a fifth, so it isn't converged.", "The ten checked alloys that were calculated at over 200 µΩ cm came out at 0.5 to 1.4 of their measured values, and mostly too low."]}}, "density_of_states": {"method": "Our sums over the same levels, in r²SCAN without spin, by our plane-wave PAW DFT code, each broadened by exp(−x²/s²) with s = 0.15 eV, and counting both spins.", "known_error": "It wasn't checked against measurements. A measured Sommerfeld coefficient is larger than the bare one, by the electrons' coupling to vibrations and spins.", "at_the_fermi_level_per_ev_and_atom": 0.22}, "notes_on_the_results": {"caution": ["Some or all of this alloy's cells have partly unmixed, into domains about as wide as a cell. So the values can depend on the cell's size, and needn't be a uniform glass's."]}, "run_times": ["r²SCAN ground state and Kubo–Greenwood sums in our DFT code (100 atoms): 207 s on 16 vCPUs (AMD EPYC)."]}